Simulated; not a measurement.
{"formula": "GeO", "space_group": "Pca2_1", "property": "point defect", "of": {"defect": "C on O's site"}, "method": {"name": "DD-RSH-CAM supercell at one k-point, with the atoms held where r²SCAN+rVV10 left them after a search in PBEsol, and corrected for its size", "program": "VASP 6.6.1, with our DFT code for the band gap and the permittivities, and pydefect 0.10.1 for the correction", "known_error": "Four deep acceptors' levels were 0.4 to 1.2 eV deeper than measured."}, "notes": ["Charges from 0 to −2 were calculated, in a supercell of 64 atoms whose images lie 10.5 Å apart. There, at one mean-value k-point, away from Γ, VASP relaxed nine defect structures with PBEsol, and then, with r²SCAN+rVV10, the best at each charge that the defect held. A relaxation stops, often at its first step in the second functional, once it is predicted to gain under 4 meV more in the first or 8 meV in the second, and that gain is counted. One that runs out of steps may have up to 50 meV left. The size correction (after Kumagai and Oba) uses a static permittivity of 8.1 to 11.7 by axis.", "Only the nearest neighbours are listed, so longer bonds may be left out.", "In our tests on nine oxides of Zn, Cd or main-group metals, DD-RSH-CAM's gap was always wider than the measured one, by 0.7 eV on average. So this gap may be too wide, and levels may lie nearer one edge or both than is given.", "The remaining notes are on the crystal's structure and ground state.", "The gap in r²SCAN+rVV10 is typically 20 to 30% too narrow, by our tests."], "caution": "Some of these results are doubtful; see the notes after them.", "structure": {"cell": {"a": 5.054, "b": 5.268, "c": 4.739}, "sites": [["Ge", "4a", 0.0372, 0.22, 0], ["O", "4a", 0.1232, 0.0951, 0.369]], "relaxed_in": "r²SCAN+rVV10", "starting_structure": "a guess, made by putting other elements into another crystal's structure, and relaxing or resizing it with learned potentials"}, "values": {"host_band_gap_eV": 3.24, "stable_charges": [0, -1, -2], "further_charges_may_be_stable": true, "transition_levels": [{"charges": "0/-1", "above_valence_band_eV": null, "below_conduction_band_eV": null}, {"charges": "-1/-2", "above_valence_band_eV": 1.67, "below_conduction_band_eV": 1.57}]}, "ground_state": {"method": "r²SCAN+rVV10", "program": "our DFT code", "energy_above_hull_meV_per_atom": 170, "magnetic_order": "none"}, "notes_on_the_results": {"notes": ["VASP then ran DD-RSH-CAM on three of the defect's structures and on the perfect cell, with the atoms held. Those are the states that were stable in r²SCAN or might become so, and the hybrid hasn't tested any other charge. The valence-band top is the perfect cell's highest level, moved by r²SCAN's step from its k-point to the true top, and the gap of 3.2 eV is DD-RSH-CAM's by our DFT code. DD-RSH-CAM's share of exact exchange falls from 100% at short range to 20% at long range, which is the inverse of the crystal's electronic permittivity, and is half way between at 0.4 Å.", "As the Fermi level rises through the gap, the defect's charge goes from 0 to −1, then −2. (0/−1) isn't settled: at a charge of 0, a further hole may well be held like the one before it, but this method can't show by how much. (−1/−2) lies 1.67 eV above the valence-band top and 1.57 eV below the conduction-band bottom. It isn't known whether the defect can turn positive.", "Counting from the valence-band top, the study from r²SCAN+rVV10's energies, in HSE06's gap of 2.7 eV, has (0/−1) not settled; (−1/−2) at 1.37 eV. That puts (−1/−2) 1.34 eV below HSE06's conduction-band bottom. That study's energy at a charge of −1 isn't plain r²SCAN's, whose self-interaction tends to spread a carrier. The trapped hole's energy is taken from its orbital, as calculated in the same structure without that carrier.", "At a charge of −2, it has 4 Ge at 1.96 to 2.12 Å, where O had 3 Ge at 1.92 to 1.95 Å, and lies 0.3 Å off the site, and one Ge atom has moved 0.8 Å towards the defect's site. At a charge of −1, with one unpaired electron and 42% of the atoms' spin on one C, it has 4 Ge at 1.99 to 2.23 Å, where O had 3 Ge at 1.92 to 1.95 Å, and lies 0.3 Å off the site.", "At a charge of −2, DD-RSH-CAM leaves a force of 0.8 eV/Å, net of any in the perfect cell, on an atom, so that state might gain up to some tenths of an eV by relaxing. With self-interaction taken out, the study in r²SCAN traps a hole 1.37 eV from the valence-band top, at a charge of −1. Methods can differ by half an eV or more on such a carrier, even on one structure."]}, "run_times": {"this_property": ["Our DFT code, r²SCAN DFPT permittivity and Born charges with their ground state (8 atoms, 108 k-points, further k-points of its own for the field's response): 10 s on 16 vCPUs (AMD EPYC).", "Our DFT code, RPA@r²SCAN dielectric matrix at one q-point with its ground state (8 atoms, 4 k-points, 1,133 empty bands, 150 eV screening cutoff): 14 s on 16 vCPUs (AMD EPYC).", "Our DFT code, DD-RSH-CAM single point (8 atoms, 5×5×5 k-mesh): 39 s on 16 vCPUs (AMD EPYC).", "Our DFT code, DD-RSH-CAM's screened stand-in single point with band energies (8 atoms, 5×5×5 k-mesh, bands at 2 k-points): 57 s on 16 vCPUs (AMD EPYC).", "Our DFT code, r²SCAN single point, 2 runs (8 atoms): 8 s (96 k-points) and 16 s (300 k-points) on 4 vCPUs (AMD EPYC).", "Our DFT code, r²SCAN single point with band energies, 2 runs (8 atoms, 96 k-points): 10 s (bands at 21 k-points) and 19 s (bands at 114 k-points) on 4 vCPUs (AMD EPYC).", "Our DFT code, HSE06 single point with band energies (8 atoms, 5×5×5 k-mesh, bands at 2 k-points): 34 s on 16 vCPUs (AMD EPYC).", "Our DFT code, r²SCAN single point with band energies (8 atoms, 192 k-points, bands at 4 k-points): 9 s on 4 vCPUs (AMD EPYC).", "Our DFT code, r²SCAN DFPT Γ-point phonons, permittivity and Born charges with their ground state (8 atoms, 108 k-points, further k-points of its own for the field's response): 20 s on 16 vCPUs (AMD EPYC).", "pydefect, finite-size charge corrections, 17 runs: 2 to 4 s each on 4 vCPUs (AMD EPYC), summing to 44 s.", "Its runs, timed or not, include those on the perfect crystal, and the semilocal search for the defect's structures."]}}